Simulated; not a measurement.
{"formula": "BaYAgTe3", "space_group": "P2_1/m", "property": "dielectric response", "method": {"name": "r²SCAN perturbation theory for the field, and r²SCAN+rVV10 finite displacements for the vibrations, at 0 K", "program": "dft", "known_error": "In our tests against measurements, in r²SCAN, electronic permittivities over 5, in transition metals' compounds, were typically 16% too high (12 crystals), and static ones under 20 in those compounds were 13% off (10, mostly measured at room temperature)."}, "notes": ["In our tests on crystals that have gaps under 1.5 eV and no Pb or Bi, the electronic permittivity was up to 40% off.", "The indices and the reflectance, at normal incidence, hold well below the gap and above the vibrations, and the polarisability is by Clausius and Mossotti's relation. A single permittivity is a mean over directions, and the single index and the reflectance follow from the mean electronic permittivity. The principal indices are listed lowest first, and the birefringence is their spread.", "Tensors have x along a and y in the plane of a and b, and a Born tensor is that of the atom at its site's listed position, with a row for each direction of the field. An element's sites are numbered in the structure's order.", "The listed frequencies are harmonic, at Γ and transverse, with each degenerate set given once. Stability away from Γ wasn't calculated.", "The values leave out spin–orbit coupling.", "The remaining notes are on the crystal's structure and ground state.", "r²SCAN+rVV10 puts Cu's and Ag's filled d levels too high, so such a compound's gap is typically 0.6 to 1.1 eV too narrow, and can close.", "With spin–orbit coupling a gap in r²SCAN+rVV10 is usually too narrow, so it needn't be nearer the real one than the gap without."], "caution": "Some of these results are doubtful; see the notes after them.", "values": {"static_permittivity": 14.0, "electronic_permittivity": 7.47, "ionic_permittivity": 6.53, "refractive_index": 2.73, "principal_refractive_indices": [2.599, 2.789, 2.805], "birefringence": 0.205, "reflectance_below_the_gap": 0.215, "electronic_polarisability_Å3_per_formula_unit": 32.5, "static_permittivity_tensor": [[13.3, 0, 1.2], [0, 14.8, 0], [1.2, 0, 13.9]], "electronic_permittivity_tensor": [[6.96, 0, 0.41], [0, 7.87, 0], [0.41, 0, 7.57]], "born_charges_e": [{"site": "Ag", "mean": 0.73, "tensor": [[0.68, 0, 0.03], [0, 0.93, 0], [0.21, 0, 0.6]]}, {"site": "Ba", "mean": 2.93, "tensor": [[3.09, 0, -0.63], [0, 2.73, 0], [-0.49, 0, 2.96]]}, {"site": "Y", "mean": 3.64, "tensor": [[2.83, 0, 1.05], [0, 4.36, 0], [0.72, 0, 3.75]]}, {"site": "Te1", "mean": -2.45, "tensor": [[-2.38, 0, -0.09], [0, -2.89, 0], [-0.15, 0, -2.07]]}, {"site": "Te2", "mean": -2.58, "tensor": [[-2.68, 0, -0.13], [0, -2.97, 0], [-0.15, 0, -2.09]]}, {"site": "Te3", "mean": -2.28, "tensor": [[-1.54, 0, -0.23], [0, -2.16, 0], [-0.14, 0, -3.15]]}], "infrared_active_frequencies_cm-1": [32, 43, 62, 78, 83, 98, 98, 100, 108, 114, 119, 129, 133, 147, 176], "permittivity_that_each_adds": [0.35, 0.01, 0.0, 0.45, 0.02, 0.46, 1.18, 0.01, 0.74, 0.09, 0.12, 0.08, 1.82, 0.89, 0.3], "other_optical_frequencies_cm-1": [38, 46, 48, 60, 71, 81, 85, 86, 102, 102, 109, 113, 119, 120, 129, 134, 157, 168], "highest_polar_longitudinal_frequency_cm-1": 190}, "structure": {"cell": {"a": 9.16, "b": 4.489, "c": 10.048, "beta": 105.24}, "sites": [["Ag", "2e", 0.0786, 0.25, 0.0837], ["Ba", "2e", 0.1991, 0.25, 0.7506], ["Y", "2e", 0.6776, 0.25, 0.6593], ["Te", "2e", 0.1018, 0.25, 0.3715], ["Te", "2e", 0.5543, 0.25, 0.3409], ["Te", "2e", 0.7506, 0.25, 0.9733]], "relaxed_in": "r²SCAN+rVV10", "starting_structure": "a calculated one from the Alexandria database"}, "ground_state": {"method": "r²SCAN+rVV10", "program": "dft", "energy_above_hull_meV_per_atom": 8, "magnetic_order": "none"}, "notes_on_the_results": {"notes": ["The least direct gap is only 0.90 eV in r²SCAN+rVV10, whose gaps are usually too narrow, so the electronic permittivity and the figures that grow with it may be too large. In our tests r²SCAN's ε∞ was 7% above measurement in GaAs, but 29% in Cu₂O, whose band edge has d states.", "Of the 6.53 that the ions add to the mean permittivity, 1.82 comes from the vibration at 133 cm⁻¹ (kinetic energy 62% Y and 35% Te), 1.18 from that at 98 cm⁻¹ (62% Ba and 30% Te) and 0.89 from that at 147 cm⁻¹ (63% Y and 34% Te). The lowest vibration that adds 0.1 or more is at 32 cm⁻¹ (47% Te, 33% Ag and 15% Ba), and adds 0.35. The polar vibrations' mean frequency, weighted by what each adds and taken over inverse squares, is 89 cm⁻¹.", "The lowest optical vibration's kinetic energy is 47% Te, 33% Ag and 15% Ba, and the highest one's 77% Y and 20% Te.", "The structure's symmetry forbids piezoelectricity.", "The remaining notes are on the crystal's structure and ground state.", "The crystal lies 8 meV per atom above another structure of this formula, a measured one (COD 1509226) in space group Cmcm."]}, "run_times": {"this_property": ["r²SCAN+rVV10 finite-difference Γ-point phonons with their ground state (12 atoms, 60 k-points): 4.0 min on 16 vCPUs (Intel Xeon).", "r²SCAN DFPT permittivity and Born charges with their ground state (12 atoms, 60 k-points, 240-point k-mesh for the density and further k-points of its own for the field's response): 3.3 min on 16 vCPUs (Intel Xeon).", "Together these used 1.9 vCPU-hours."]}}